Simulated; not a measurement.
{"formula": "CaV2O5", "space_group": "Cmcm", "property": "band gap", "method": {"name": "HSE06, without phonons or spin–orbit coupling", "program": "dft", "known_error": "In our tests on seven magnetic oxides of Ti or V, HSE06's gap was 0.9 to 2.2 eV wider than the measured one."}, "notes": ["HSE06's band edges were sought on its k-mesh, at points where the ground state's bands lie at or near their edges, and where its own levels pointed to a narrower gap. So a place that symmetry doesn't fix is usually taken from those bands, and is only rough.", "Excitations within a partly filled d shell can absorb light far below this gap.", "Coordinates of k are in the reciprocal axes of the conventional cell.", "The remaining notes are on the crystal's structure and ground state.", "r²SCAN+U can choose the wrong magnetic order, or give one to a crystal that really has none.", "A U can give moments to a compound with one d electron that really has none, as it does the metal SrVO₃, and VO₂, whose ions really pair."], "values": {"band_gap_eV": 3.57, "gap_type": "indirect, but nearly direct", "valence_top_at": "near k = (0.48, 0.01, 0.44)", "conduction_bottom_at": "near k = (0.42, 0.58, 0.39)", "least_direct_gap_eV": 3.58, "least_direct_gap_at": "zone-boundary point k = (0.5, 0.5, 0.5)", "sizes_of_the_largest_moments_within_atomic_spheres_μB": {"V": 0.71}}, "structure": {"cell": {"a": 3.744, "b": 11.037, "c": 11.163}, "sites": [["Ca", "4c", 0, 0.1016, 0.25], ["V", "8f", 0, 0.203, 0.5962], ["O", "4c", 0, 0.7126, 0.25], ["O", "8f", 0, 0.0577, 0.6181], ["O", "8f", 0, 0.2389, 0.0749]], "relaxed_in": "r²SCAN+U (U = 1 eV on V)", "starting_structure": "a calculated one from the Alexandria database"}, "ground_state": {"method": "r²SCAN+U", "program": "dft", "energy_above_hull_meV_per_atom": 67, "band_gap_eV": 1.93, "magnetic_order": "antiferromagnetic"}, "notes_on_the_results": {"notes": ["At their nearest, the two edges' k-points lie 0.29 Å⁻¹ apart.", "The remaining notes are on the crystal's structure and ground state.", "The crystal lies 67 meV per atom above another structure of this formula, one from the Materials Project in space group Pmmn."]}, "run_times": {"this_property": ["HSE06 single point with band energies (16 atoms, 48 k-points, bands at 4 k-points, spin-polarised): 66 s on 16 vCPUs (AMD EPYC)."]}}